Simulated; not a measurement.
{"formula": "NaAgZn2F6", "space_group": "C2/c", "property": "Bader charges", "method": {"name": "r²SCAN, with Bader's analysis of the density", "program": "our DFT code", "known_error": "In our tests on over 100 crystals, our DFT code's and VASP's mean charges of an element differed by 0.01 e in the median, and by about 0.3 e at most, in perchlorates, where our DFT code's match a calculation with all the electrons."}, "notes": ["A Bader charge is not an oxidation state: in a salt it's usually smaller, and in an alloy it also counts how the atoms share the space.", "Our own script averages the atoms' charges, and gives any maximum of the density on a bond between two like atoms of a non-metal or metalloid to those atoms.", "The remaining notes are on the crystal's structure and ground state.", "r²SCAN puts Cu's and Ag's filled d levels too high, so such a compound's gap is typically 1 to 2 eV too narrow, and can close."], "structure": {"cell": {"a": 11.014, "b": 8.699, "c": 5.517, "beta": 95.06}, "sites": [["Na", "4e", 0, 0.0898, 0.25], ["Ag", "4e", 0, 0.6598, 0.25], ["Zn", "8f", 0.2456, 0.3917, 0.1763], ["F", "8f", 0.1093, 0.1117, 0.6104], ["F", "8f", 0.1501, 0.4709, 0.4489], ["F", "8f", 0.1539, 0.2041, 0.093]], "relaxed_in": "r²SCAN", "starting_structure": "a calculated one from the Alexandria database"}, "values": {"mean_charges_e": {"Na": 0.9, "Ag": 0.8, "Zn": 1.49, "F": -0.78}, "mean_basin_volumes_Å3": {"Na": 7.7, "Ag": 19.6, "Zn": 9.8, "F": 14.1}}, "ground_state": {"method": "r²SCAN", "program": "our DFT code", "energy_above_hull_meV_per_atom": 61, "magnetic_order": "none"}, "run_times": {"this_property": ["Our DFT code, r²SCAN single point with Bader charges (20 atoms, 180 k-points): 20 s on 16 vCPUs (Intel Xeon)."]}}